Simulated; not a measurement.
{"formula": "CrOCl", "space_group": "Pmmn", "property": "cell", "units": {"volume": "Å³ per atom", "a": "Å", "b": "Å", "c": "Å"}, "notes": ["A calculated cell leaves out zero-point and thermal expansion, unless its method names them.", "The starting structure is a calculated one from the Materials Project, with 6 atoms in the primitive cell.", "The ground states with a U are in r²SCAN+U+rVV10 (U = 1 eV on Cr) and PBE+U (U = 2.8 eV on Cr).", "Each ground state has the lowest of a few collinear magnetic orders, which needn't be the real crystal's.", "A method without structure_from relaxed the crystal itself. Its time sums all of its runs on this crystal, with any search of magnetic orders. A method with structure_from starts from that ground state, whose runs its time leaves out, and so does one with relaxed_again_from, which then relaxes the crystal by its own method. Runs on elements and free atoms, which many crystals share, are mostly left out too. Machines differ, so like runs' times can differ severalfold. K-points are counted before symmetry."], "caution": "Some of these results are doubtful; see the notes after them.", "calculated": {"the local density approximation": [{"method": "LDA", "program": "our DFT code", "values": {"volume": 14.63, "a": 3.083, "b": 3.795, "c": 7.504}, "magnetic_order": "antiferromagnetic", "vCPU_hours": 0.34, "longest_run": "Our DFT code, LDA relaxation (12 atoms, 108 k-points, spin-polarised, 8 steps): 13 s on 16 vCPUs (AMD EPYC)"}], "GGAs": [{"method": "BLYP", "program": "our DFT code", "caution": "Some of these results are doubtful; see the notes after them.", "values": {"volume": 29.03, "a": 3.252, "b": 3.919, "c": 13.668}, "magnetic_order": "antiferromagnetic", "vCPU_hours": 0.91, "longest_run": "Our DFT code, BLYP relaxation (6 atoms, 180 k-points, spin-polarised, 27 steps): 63 s on 4 vCPUs (AMD EPYC)"}, {"method": "PBE", "program": "VASP 6.6.1", "values": {"volume": 18.07, "a": 3.186, "b": 3.89, "c": 8.745}, "magnetic_order": "antiferromagnetic"}, {"method": "PBE", "program": "our DFT code", "values": {"volume": 18.23, "a": 3.186, "b": 3.888, "c": 8.83}, "magnetic_order": "antiferromagnetic", "vCPU_hours": 0.47, "longest_run": "Our DFT code, PBE relaxation (24 atoms, 48 k-points, spin-polarised, 6 steps): 14 s on 16 vCPUs (AMD EPYC)"}, {"method": "PBEsol", "program": "our DFT code", "values": {"volume": 16.37, "a": 3.128, "b": 3.84, "c": 8.176}, "magnetic_order": "antiferromagnetic", "vCPU_hours": 0.32, "longest_run": "Our DFT code, PBEsol single point with band energies (12 atoms, 180 k-points, bands at 35 k-points, spin-polarised): 20 s on 16 vCPUs (AMD EPYC)"}, {"method": "PBEsol", "program": "VASP 6.6.1", "values": {"volume": 16.41, "a": 3.129, "b": 3.843, "c": 8.189}, "magnetic_order": "antiferromagnetic"}, {"method": "revPBE", "program": "our DFT code", "caution": "Some of these results are doubtful; see the notes after them.", "values": {"volume": 21.34, "a": 3.236, "b": 3.914, "c": 10.108}, "magnetic_order": "ferromagnetic, undecided", "vCPU_hours": 0.28, "longest_run": "Our DFT code, revPBE relaxation (6 atoms, 180 k-points, spin-polarised, 11 steps): 21 s on 4 vCPUs (AMD EPYC)"}, {"method": "RPBE", "program": "our DFT code", "caution": "Some of these results are doubtful; see the notes after them.", "values": {"volume": 19.86, "a": 3.246, "b": 3.923, "c": 9.358}, "magnetic_order": "ferromagnetic, undecided", "vCPU_hours": 0.27, "longest_run": "Our DFT code, RPBE relaxation (6 atoms, 180 k-points, spin-polarised, 9 steps): 14 s on 4 vCPUs (AMD EPYC)"}], "GGAs with dispersion forces": [{"method": "BEEF-vdW", "program": "VASP 6.6.1", "values": {"volume": 17.17, "a": 3.238, "b": 3.901, "c": 8.158}, "magnetic_order": "ferromagnetic, undecided"}, {"method": "optB86b-vdW", "program": "VASP 6.6.1", "values": {"volume": 15.73, "a": 3.162, "b": 3.858, "c": 7.736}, "magnetic_order": "antiferromagnetic"}, {"method": "optB88-vdW", "program": "VASP 6.6.1", "values": {"volume": 15.86, "a": 3.182, "b": 3.869, "c": 7.731}, "magnetic_order": "antiferromagnetic"}, {"method": "PBE+D3", "program": "our DFT code", "values": {"volume": 15.86, "a": 3.162, "b": 3.864, "c": 7.787}, "magnetic_order": "antiferromagnetic", "vCPU_hours": 0.23, "longest_run": "Our DFT code, PBE+D3 relaxation (6 atoms, 100 k-points, spin-polarised, 7 steps): 11 s on 4 vCPUs (AMD EPYC)"}, {"method": "rev-vdW-DF2", "program": "VASP 6.6.1", "values": {"volume": 15.77, "a": 3.166, "b": 3.859, "c": 7.745}, "magnetic_order": "antiferromagnetic"}, {"method": "revPBE+D3", "program": "our DFT code", "values": {"volume": 15.72, "a": 3.168, "b": 3.868, "c": 7.698}, "magnetic_order": "antiferromagnetic", "vCPU_hours": 0.32, "longest_run": "Our DFT code, revPBE+D3 single point with band energies (12 atoms, 192 k-points, bands at 45 k-points, spin-polarised): 16 s on 16 vCPUs (Intel Xeon)"}, {"method": "rVV10", "program": "VASP 6.6.1", "values": {"volume": 15.94, "a": 3.202, "b": 3.894, "c": 7.671}, "magnetic_order": "antiferromagnetic"}, {"method": "vdW-DF-cx", "program": "VASP 6.6.1", "values": {"volume": 15.87, "a": 3.147, "b": 3.851, "c": 7.857}, "magnetic_order": "antiferromagnetic"}, {"method": "vdW-DF2", "program": "VASP 6.6.1", "values": {"volume": 17.0, "a": 3.269, "b": 3.935, "c": 7.928}, "magnetic_order": "antiferromagnetic"}, {"method": "vdW-DF3-opt2", "program": "VASP 6.6.1", "values": {"volume": 15.59, "a": 3.159, "b": 3.853, "c": 7.683}, "magnetic_order": "antiferromagnetic"}], "meta-GGAs": [{"method": "LAK", "program": "VASP 6.6.1", "values": {"volume": 16.25, "a": 3.23, "b": 3.892, "c": 7.755}, "magnetic_order": "ferromagnetic, undecided"}, {"method": "MS2", "program": "VASP 6.6.1", "values": {"volume": 16.94, "a": 3.19, "b": 3.88, "c": 8.213}, "magnetic_order": "antiferromagnetic"}, {"method": "revTPSS", "program": "VASP 6.6.1", "caution": "Some of these results are doubtful; see the notes after them.", "values": {"volume": 19.4, "a": 3.17, "b": 3.883, "c": 9.46}, "magnetic_order": "antiferromagnetic"}, {"method": "r²SCAN", "program": "our DFT code", "values": {"volume": 16.48, "a": 3.192, "b": 3.861, "c": 8.024}, "magnetic_order": "ferromagnetic, undecided", "vCPU_hours": 0.36, "longest_run": "Our DFT code, r²SCAN single point with band energies (6 atoms, 448 k-points, bands at 108 k-points, spin-polarised): 21 s on 16 vCPUs (Intel Xeon)"}, {"method": "r²SCAN", "program": "VASP 6.6.1", "values": {"volume": 16.45, "a": 3.192, "b": 3.862, "c": 8.004}, "magnetic_order": "ferromagnetic, undecided"}, {"method": "r²SCAN", "program": "ABINIT 10.8.3", "values": {"volume": 16.56, "a": 3.195, "b": 3.862, "c": 8.052}, "magnetic_order": "ferromagnetic, undecided"}, {"method": "r²SCAN+D3", "program": "our DFT code", "values": {"volume": 15.82, "a": 3.184, "b": 3.852, "c": 7.742}, "magnetic_order": "ferromagnetic, undecided", "vCPU_hours": 0.39, "longest_run": "Our DFT code, r²SCAN+D3 relaxation (24 atoms, 112 k-points, spin-polarised, 2 steps): 23 s on 16 vCPUs (Intel Xeon)"}, {"method": "r²SCAN+D4", "program": "our DFT code", "values": {"volume": 15.85, "a": 3.183, "b": 3.851, "c": 7.756}, "magnetic_order": "ferromagnetic, undecided", "vCPU_hours": 0.34, "longest_run": "Our DFT code, r²SCAN+D4 relaxation (24 atoms, 24 k-points, spin-polarised, 7 steps): 17 s on 16 vCPUs (AMD EPYC)"}, {"method": "r²SCAN+rVV10", "program": "our DFT code", "values": {"volume": 15.73, "a": 3.183, "b": 3.85, "c": 7.702}, "magnetic_order": "ferromagnetic, undecided", "vCPU_hours": 0.35, "longest_run": "Our DFT code, r²SCAN+rVV10 relaxation (6 atoms, 448 k-points, spin-polarised, 2 steps): 18 s on 16 vCPUs (Intel Xeon)"}, {"method": "SCAN", "program": "VASP 6.6.1", "values": {"volume": 16.24, "a": 3.184, "b": 3.86, "c": 7.927}, "magnetic_order": "ferromagnetic, undecided"}], "functionals with a Hubbard U": [{"method": "PBE+U", "program": "our DFT code", "values": {"volume": 18.54, "a": 3.231, "b": 3.911, "c": 8.803}, "magnetic_order": "ferromagnetic, undecided", "vCPU_hours": 0.37, "longest_run": "Our DFT code, PBE+U relaxation (24 atoms, 112 k-points, spin-polarised, 2 steps): 20 s on 16 vCPUs (AMD EPYC)"}, {"method": "r²SCAN+U+rVV10", "program": "our DFT code", "values": {"volume": 15.81, "a": 3.19, "b": 3.858, "c": 7.706}, "magnetic_order": "ferromagnetic, undecided", "vCPU_hours": 0.43, "longest_run": "Our DFT code, r²SCAN+U+rVV10 single point with band energies (6 atoms, 448 k-points, bands at 7 k-points, spin-polarised): 16 s on 4 vCPUs (AMD EPYC)"}, {"method": "r²SCAN+U+rVV10, at 300 K with vibrations", "program": "Our DFT code; the learned potential PET-OMat", "structure_from": "r²SCAN+U+rVV10", "calculation": "quasi-harmonic phonons", "magnetic_order_of_its_ground_state": "ferromagnetic, undecided", "notes": ["Learned potentials only chose its wavevectors and screened its stability."], "values": {"volume": 16.03}, "details": {"volume": "and 15.81 without them"}, "vCPU_hours": 18, "longest_run": "Our DFT code, r²SCAN+U+rVV10 single point (24 atoms, 72 k-points, spin-polarised): 2.2 min on 16 vCPUs (Intel Xeon)"}], "hybrid functionals": [{"method": "B3LYP", "program": "our DFT code", "caution": "Some of these results are doubtful; see the notes after them.", "values": {"volume": 24.5, "a": 3.229, "b": 3.888, "c": 11.71}, "magnetic_order": "ferromagnetic, undecided", "vCPU_hours": 2.8, "longest_run": "Our DFT code, B3LYP relaxation (12 atoms, 36 k-points, spin-polarised, 21 steps): 3.3 min on 16 vCPUs (AMD EPYC)"}, {"method": "HSE06", "program": "our DFT code", "values": {"volume": 17.95, "a": 3.188, "b": 3.86, "c": 8.748}, "magnetic_order": "ferromagnetic, undecided", "vCPU_hours": 1.8, "longest_run": "Our DFT code, HSE06 single point (12 atoms, 36 k-points, spin-polarised): 93 s on 16 vCPUs (AMD EPYC)"}, {"method": "HSE06+D3", "program": "our DFT code", "values": {"volume": 15.56, "a": 3.169, "b": 3.837, "c": 7.68}, "magnetic_order": "ferromagnetic, undecided", "vCPU_hours": 1.4, "longest_run": "Our DFT code, HSE06+D3 single point (12 atoms, 36 k-points, spin-polarised): 59 s on 16 vCPUs (AMD EPYC)"}, {"method": "HSEsol", "program": "our DFT code", "values": {"volume": 16.54, "a": 3.157, "b": 3.828, "c": 8.21}, "magnetic_order": "ferromagnetic, undecided", "vCPU_hours": 4.8, "longest_run": "Our DFT code, HSEsol relaxation (12 atoms, 36 k-points, spin-polarised, 7 steps): 5.8 min on 16 vCPUs (AMD EPYC)"}, {"method": "PBE0", "program": "our DFT code", "values": {"volume": 17.88, "a": 3.188, "b": 3.86, "c": 8.718}, "magnetic_order": "ferromagnetic, undecided", "vCPU_hours": 2.2, "longest_run": "Our DFT code, PBE0 single point (12 atoms, 36 k-points, spin-polarised): 95 s on 16 vCPUs (AMD EPYC)"}, {"method": "r²SCAN0", "program": "our DFT code", "values": {"volume": 16.41, "a": 3.183, "b": 3.847, "c": 8.038}, "magnetic_order": "ferromagnetic, undecided", "vCPU_hours": 1.6, "longest_run": "Our DFT code, r²SCAN0 single point (12 atoms, 36 k-points, spin-polarised): 71 s on 16 vCPUs (AMD EPYC)"}, {"method": "r²SCANh", "program": "our DFT code", "values": {"volume": 16.44, "a": 3.188, "b": 3.856, "c": 8.027}, "magnetic_order": "ferromagnetic, undecided", "vCPU_hours": 1.5, "longest_run": "Our DFT code, r²SCANh single point (6 atoms, 72 k-points, spin-polarised): 88 s on 16 vCPUs (AMD EPYC)"}]}, "without_a_value": [{"methods": ["AM05 in VASP"], "why": "It gave no result. The electrons did not reach self-consistency."}, {"methods": ["r²SCAN-L in VASP"], "why": "Our set-up doesn't run it."}, {"methods": ["OFR2 in VASP"], "why": "Our set-up doesn't run it."}, {"methods": ["AFQMC on the volume"], "why": "Our set-up doesn't run it: As it's set up here, AFQMC walks closed shells at one k-point, so it takes only an insulator without moments, and this crystal isn't one."}], "notes_on_the_results": {"notes_on_several_methods": [{"methods": ["BLYP", "revPBE", "RPBE", "revTPSS", "B3LYP"], "note": "Its relaxation moved far from the starting structure, so its bonding may differ from the real crystal's."}, {"methods": ["BLYP", "revPBE", "RPBE", "B3LYP"], "note": "Its layers, chains or molecules are all but unbound in this functional, so its volume probably depends on where the relaxation stopped."}]}}